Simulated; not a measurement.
{"material": "amorphous Nb₀.₈Ba₀.₂O₂.₂ on monolayer WS₂", "family": "amorphous insulators on monolayer channels", "design": {"channel": "WS2", "host": "Nb", "guest": "Ba", "share": 0.2, "nitrogen": 0}, "what": "one periodic stack of amorphous Nb₀.₈Ba₀.₂O₂.₂ and monolayer WS₂, with two interfaces", "formula": "Ba7Nb28W12H8O81S24", "method": "A stack is periodic, with one perfect trigonal prismatic sheet of 12 formula units between the two faces of a film of the insulator. The film was melted and quenched alone by the learned potential PET-MAD, with every mass set to 25 u, and four hydrogens on each face, which extra anions balance (two H₂O in an oxide). Restraints kept it within 21 Å, the anions apart, and each hydrogen on an anion near its face. That potential, with D3's dispersion, laid the sheet on the film and set the stack's height. Then r²SCAN+rVV10 relaxed its atoms for up to about eight steps at Γ, and r²SCAN at one other k-point lined up the sheet and the film's middle by the potentials at their atoms. The insulator's edges are medians over 6 cells of the glass alone, which PET-MAD quenched and r²SCAN relaxed. They are from PBE0 with 1/ε∞ of exact exchange, in one snapshot of PET-MAD's zero-point and 300 K vibrations. The sheet is cut from the 2H crystal, as r²SCAN+rVV10 relaxes that. Its edges are the free sheet's in HSE06, each moved as spin–orbit coupling moves r²SCAN's. The code is our DFT code, but for the crystal, the spin–orbit shifts and the glass's ε∞, which are VASP's.", "check_against_measurements": {"summary": "This method failed its check, against 20 barriers for holes by photoemission on MoS₂ and WS₂ of one or more layers. A change of insulator was 1.31 eV off (root mean square), where 0.5 was allowed and predicting no change gives 1.28. The values were 1.0 eV off, and the worst, one each of TiO₂ and ZnO, 2.5 eV. Three changes of channel on silica were 0.95 eV off, against 0.57. Six conduction edges by internal photoemission were from 0.4 eV too low to 1.4 eV too high. These figures are from before hydrogen was tethered to the anions in the melt. The channel's gap, which the barrier for electrons subtracts, is unchecked, as are the density, the permittivity and the bonds.", "properties": {}}, "caveats": ["The barriers rest on the dipoles of the film's faces, which the potential and the assumed amount of hydrogen set, and the standard errors leave that out. The potential feels no long-range field, and nothing keeps a film unpolarised. So a stack's barriers are for the film's middle, between faces whose own can differ by 2 eV. An insulator that is grown on a sheet may meet it quite differently, and its screening of the sheet's gap isn't included.", "A stack has a gap if r²SCAN gives it over 0.3 eV at its one k-point. The others are averaged in, and the mean is unsound if they are the majority.", "By our own rule, a cell is partly crystallised if its cations' strongest Bragg peak is over half a perfect crystal's. Glassy ones have 0.15 to 0.4 of it, and some lie between.", "The hybrid's gaps of these glasses can miss those of real films by about 2 eV either way. Silica's is 9.9 eV against a measured 8.9 (Afanas'ev and Stesmans, 2000).", "The quick quench leaves defects in some films, such as molecules of water, or silicon with under four anions."], "this_stack": {"electron_barrier_ev": 0.6, "hole_barrier_ev": 2.757, "r2scan_gap_at_one_k_point_ev": 2.066}, "mean_of_all_stacks": {"electron_barrier_ev": 0.543, "hole_barrier_ev": 2.809, "percent_with_a_gap": 100.0}, "partly_crystallised": false, "strongest_bragg_peak_of_the_cations": 0.351, "closest_pair_across_without_hydrogen": {"atoms": "S–O", "angstrom": 2.87}, "hydrogens_on_no_anion": 0, "oxygens_with_two_or_more_hydrogens": 3, "quench_ps": 14.4, "structure_from_learned_potential": {"lattice_angstrom": [[10.97, 0.0, 0.0], [-5.485, 9.5, 0.0], [0.0, 0.0, 26.646]], "sites_fractional": [["W", 0.1512, 0.6603, 0.0547], ["S", 0.8193, 0.3265, 0.9954], ["S", 0.8175, 0.3268, 0.1125], ["W", 0.318, 0.9926, 0.0535], ["S", 0.9859, 0.6599, 0.9954], ["S", 0.9836, 0.6598, 0.1129], ["W", 0.151, 0.1585, 0.0536], ["S", 0.819, 0.8268, 0.9947], ["S", 0.8175, 0.8256, 0.1123], ["W", 0.3182, 0.4934, 0.0539], ["S", 0.9854, 0.1608, 0.9953], ["S", 0.9853, 0.1591, 0.1126], ["W", 0.4855, 0.8266, 0.0536], ["S", 0.1497, 0.4938, 0.9969], ["S", 0.1521, 0.4933, 0.113], ["W", 0.4852, 0.3256, 0.0529], ["S", 0.1514, 0.9928, 0.995], ["S", 0.152, 0.9934, 0.1123], ["W", 0.6522, 0.6602, 0.0531], ["S", 0.3179, 0.3261, 0.9954], ["S", 0.3185, 0.3261, 0.1116], ["W", 0.8184, 0.9928, 0.0537], ["S", 0.4842, 0.6593, 0.9948], ["S", 0.486, 0.6599, 0.112], ["W", 0.6518, 0.1593, 0.0537], ["S", 0.3176, 0.8249, 0.9954], ["S", 0.3194, 0.8272, 0.1125], ["W", 0.8187, 0.4933, 0.0535], ["S", 0.4853, 0.159, 0.9948], ["S", 0.4847, 0.1592, 0.1119], ["W", 0.9849, 0.8264, 0.0539], ["S", 0.6522, 0.493, 0.9945], ["S", 0.6514, 0.4933, 0.1108], ["W", 0.9845, 0.326, 0.0545], ["S", 0.652, 0.993, 0.995], ["S", 0.6517, 0.9927, 0.1124], ["O", 0.0546, 0.9, 0.2384], ["O", 0.5966, 0.4678, 0.312], ["O", 0.4029, 0.682, 0.7281], ["O", 0.8567, 0.7364, 0.3227], ["O", 0.2635, 0.2148, 0.3275], ["Ba", 0.8323, 0.8141, 0.5999], ["Nb", 0.2161, 0.4617, 0.8328], ["O", 0.0947, 0.6187, 0.7226], ["Nb", 0.2211, 0.8186, 0.6112], ["Nb", 0.0872, 0.4775, 0.6797], ["O", 0.195, 0.7055, 0.3429], ["O", 0.7166, 0.5886, 0.2187], ["Nb", 0.3248, 0.8467, 0.3779], ["O", 0.8164, 0.1461, 0.7195], ["Nb", 0.0965, 0.2243, 0.3387], ["O", 0.4748, 0.4818, 0.7139], ["O", 0.3813, 0.4288, 0.5732], ["Nb", 0.5613, 0.2119, 0.61], ["O", 0.5809, 0.413, 0.4636], ["O", 0.6641, 0.6111, 0.5329], ["O", 0.8554, 0.0261, 0.7966], ["O", 0.928, 0.219, 0.3767], ["O", 0.6562, 0.7812, 0.7788], ["O", 0.1143, 0.9371, 0.437], ["O", 0.2931, 0.1635, 0.4728], ["O", 0.4151, 0.5141, 0.4694], ["Nb", 0.1838, 0.0711, 0.6862], ["O", 0.9011, 0.6289, 0.5144], ["O", 0.342, 0.1027, 0.7124], ["Nb", 0.9585, 0.9333, 0.2822], ["O", 0.0812, 0.5422, 0.4847], ["Nb", 0.9202, 0.8125, 0.3962], ["O", 0.1779, 0.2632, 0.5189], ["Nb", 0.869, 0.8755, 0.7572], ["O", 0.7149, 0.1544, 0.8128], ["O", 0.8208, 0.8382, 0.6941], ["O", 0.5904, 0.0045, 0.2814], ["O", 0.6149, 0.8206, 0.4852], ["Nb", 0.5986, 0.2529, 0.4275], ["O", 0.0319, 0.3037, 0.8335], ["O", 0.7138, 0.6826, 0.4135], ["O", 0.4497, 0.2772, 0.3897], ["Nb", 0.0767, 0.0779, 0.4835], ["O", 0.6115, 0.5033, 0.8014], ["O", 0.6941, 0.2996, 0.3699], ["Nb", 0.8997, 0.2559, 0.7788], ["O", 0.1222, 0.9135, 0.6411], ["O", 0.0005, 0.1264, 0.2793], ["O", 0.4331, 0.0651, 0.4266], ["O", 0.2594, 0.5171, 0.6512], ["O", 0.4359, 0.6256, 0.84], ["Ba", 0.9626, 0.4777, 0.3465], ["O", 0.4809, 0.8213, 0.3645], ["O", 0.6295, 0.1996, 0.672], ["O", 0.7543, 0.3347, 0.4807], ["O", 0.3335, 0.1191, 0.8221], ["O", 0.8803, 0.4191, 0.7785], ["O", 0.8914, 0.9342, 0.4412], ["O", 0.5333, 0.6439, 0.6348], ["O", 0.896, 0.7272, 0.78], ["Nb", 0.609, 0.6578, 0.4734], ["O", 0.4975, 0.3288, 0.2098], ["Nb", 0.8199, 0.0741, 0.4213], ["O", 0.379, 0.7815, 0.5972], ["O", 0.5054, 0.2882, 0.5433], ["O", 0.6106, 0.8927, 0.8729], ["O", 0.0695, 0.3615, 0.7343], ["Nb", 0.4002, 0.4287, 0.6459], ["Nb", 0.6852, 0.6338, 0.2793], ["O", 0.7649, 0.8608, 0.2623], ["Nb", 0.6509, 0.9534, 0.8117], ["O", 0.24, 0.451, 0.9032], ["O", 0.2692, 0.7856, 0.4435], ["Nb", 0.2985, 0.7805, 0.7516], ["O", 0.6842, 0.1404, 0.5841], ["O", 0.4708, 0.9158, 0.7817], ["Nb", 0.4559, 0.7502, 0.6575], ["O", 0.617, 0.9242, 0.6613], ["Ba", 0.4778, 0.9489, 0.5134], ["O", 0.5104, 0.3481, 0.6399], ["Ba", 0.5001, 0.2011, 0.2914], ["Ba", 0.4126, 0.4975, 0.3659], ["Ba", 0.9792, 0.3306, 0.5477], ["O", 0.096, 0.6361, 0.6236], ["Nb", 0.7711, 0.1227, 0.6489], ["Nb", 0.3804, 0.3454, 0.5116], ["Nb", 0.7229, 0.4574, 0.5221], ["O", 0.6709, 0.0944, 0.4372], ["O", 0.5316, 0.6755, 0.2923], ["O", 0.93, 0.1446, 0.4803], ["O", 0.1745, 0.8226, 0.7863], ["O", 0.2267, 0.2469, 0.6582], ["O", 0.0416, 0.9712, 0.3506], ["O", 0.9727, 0.6798, 0.4147], ["O", 0.1974, 0.6107, 0.8058], ["O", 0.3006, 0.9922, 0.3458], ["O", 0.1449, 0.1927, 0.4086], ["O", 0.0639, 0.0218, 0.7426], ["O", 0.9821, 0.6126, 0.8609], ["O", 0.3165, 0.4038, 0.7948], ["O", 0.7466, 0.4046, 0.5843], ["O", 0.3972, 0.0418, 0.6004], ["O", 0.8848, 0.0751, 0.6168], ["O", 0.1877, 0.8145, 0.5396], ["Ba", 0.57, 0.2636, 0.7622], ["Nb", 0.2732, 0.1126, 0.3949], ["Nb", 0.0828, 0.7021, 0.4813], ["O", 0.9303, 0.3374, 0.6453], ["O", 0.9611, 0.5819, 0.2519], ["Nb", 0.5104, 0.5724, 0.7775], ["O", 0.1641, 0.4087, 0.329], ["O", 0.0239, 0.9657, 0.5357], ["O", 0.7644, 0.9448, 0.3601], ["O", 0.3202, 0.8368, 0.6834], ["Nb", 0.9997, 0.6308, 0.7972], ["Nb", 0.6223, 0.8783, 0.3106], ["H", 0.0273, 0.6822, 0.2505], ["H", 0.8841, 0.572, 0.2308], ["H", 0.4457, 0.3022, 0.1787], ["H", 0.5766, 0.426, 0.2053], ["H", 0.4851, 0.7149, 0.8584], ["H", 0.2729, 0.1579, 0.8162], ["H", 0.3317, 0.514, 0.9169], ["H", 0.2761, 0.02, 0.8135]]}, "structure_after_r2scan": {"lattice_angstrom": [[10.97, 0.0, 0.0], [-5.485, 9.5, 0.0], [0.0, 0.0, 26.646]], "sites_fractional": [["W", 0.0828, 0.6442, 0.0568], ["S", 0.7503, 0.3106, 0.9977], ["S", 0.7492, 0.3114, 0.1157], ["W", 0.2492, 0.977, 0.0563], ["S", 0.9169, 0.6445, 0.9975], ["S", 0.9159, 0.644, 0.1153], ["W", 0.0825, 0.1437, 0.0566], ["S", 0.7502, 0.8117, 0.9974], ["S", 0.7498, 0.8107, 0.1156], ["W", 0.2493, 0.4777, 0.0567], ["S", 0.9161, 0.1444, 0.9978], ["S", 0.9162, 0.1436, 0.1158], ["W", 0.4164, 0.8117, 0.0568], ["S", 0.082, 0.4773, 0.9981], ["S", 0.0832, 0.4778, 0.1159], ["W", 0.4159, 0.3102, 0.0558], ["S", 0.0826, 0.9775, 0.9974], ["S", 0.0829, 0.9773, 0.1153], ["W", 0.5839, 0.6449, 0.0562], ["S", 0.2486, 0.3104, 0.9977], ["S", 0.25, 0.3107, 0.1153], ["W", 0.7497, 0.9775, 0.0567], ["S", 0.417, 0.6455, 0.9982], ["S", 0.417, 0.6446, 0.1154], ["W", 0.5832, 0.1442, 0.0565], ["S", 0.2494, 0.8103, 0.9976], ["S", 0.2495, 0.8113, 0.1157], ["W", 0.75, 0.4777, 0.0562], ["S", 0.4164, 0.1434, 0.9973], ["S", 0.4158, 0.1435, 0.115], ["W", 0.9162, 0.8108, 0.0564], ["S", 0.5831, 0.4777, 0.997], ["S", 0.5822, 0.4767, 0.1137], ["W", 0.9164, 0.3109, 0.057], ["S", 0.5831, 0.9777, 0.9977], ["S", 0.5832, 0.9779, 0.1157], ["O", 0.084, 0.9084, 0.2402], ["O", 0.6448, 0.476, 0.3098], ["O", 0.4206, 0.6863, 0.7263], ["O", 0.8888, 0.7543, 0.3246], ["O", 0.2986, 0.2262, 0.3274], ["Ba", 0.8475, 0.8187, 0.5998], ["Nb", 0.2314, 0.4766, 0.8346], ["O", 0.1115, 0.6232, 0.7198], ["Nb", 0.241, 0.8199, 0.6087], ["Nb", 0.1063, 0.4831, 0.677], ["O", 0.2261, 0.7177, 0.3406], ["O", 0.7013, 0.5843, 0.2108], ["Nb", 0.3587, 0.8537, 0.3764], ["O", 0.8452, 0.143, 0.7174], ["Nb", 0.1331, 0.2403, 0.3381], ["O", 0.4861, 0.4796, 0.7153], ["O", 0.4085, 0.4304, 0.5738], ["Nb", 0.5795, 0.209, 0.6114], ["O", 0.6098, 0.4126, 0.4642], ["O", 0.695, 0.6097, 0.5339], ["O", 0.8746, 0.0327, 0.7973], ["O", 0.9617, 0.234, 0.3742], ["O", 0.6727, 0.7881, 0.7779], ["O", 0.1403, 0.9429, 0.4349], ["O", 0.3184, 0.1652, 0.4723], ["O", 0.4436, 0.5143, 0.47], ["Nb", 0.1978, 0.0682, 0.6851], ["O", 0.9295, 0.6158, 0.5143], ["O", 0.3562, 0.0955, 0.7097], ["Nb", 0.9889, 0.9473, 0.2827], ["O", 0.1097, 0.54, 0.4782], ["Nb", 0.9497, 0.8223, 0.3949], ["O", 0.2028, 0.262, 0.5211], ["Nb", 0.8878, 0.8829, 0.7574], ["O", 0.7321, 0.1612, 0.8071], ["O", 0.8417, 0.8465, 0.694], ["O", 0.6135, 0.0032, 0.281], ["O", 0.6432, 0.8196, 0.4925], ["Nb", 0.6272, 0.2533, 0.427], ["O", 0.049, 0.3137, 0.8322], ["O", 0.7454, 0.6922, 0.4166], ["O", 0.4816, 0.2805, 0.3889], ["Nb", 0.1023, 0.0817, 0.4826], ["O", 0.6272, 0.5136, 0.8021], ["O", 0.7268, 0.3023, 0.3705], ["Nb", 0.9207, 0.2617, 0.777], ["O", 0.1402, 0.9123, 0.6391], ["O", 0.0348, 0.1416, 0.279], ["O", 0.4602, 0.0672, 0.4265], ["O", 0.2777, 0.5163, 0.6495], ["O", 0.451, 0.6381, 0.8397], ["Ba", 0.9909, 0.4892, 0.3451], ["O", 0.512, 0.822, 0.3638], ["O", 0.6488, 0.1941, 0.673], ["O", 0.7757, 0.3253, 0.4826], ["O", 0.3433, 0.1265, 0.8188], ["O", 0.8977, 0.4239, 0.7746], ["O", 0.9204, 0.9475, 0.4382], ["O", 0.5525, 0.6413, 0.6361], ["O", 0.9109, 0.731, 0.7789], ["Nb", 0.6367, 0.6598, 0.4759], ["O", 0.4505, 0.3311, 0.2199], ["Nb", 0.8539, 0.0872, 0.4183], ["O", 0.3971, 0.7782, 0.595], ["O", 0.5264, 0.2849, 0.5433], ["O", 0.6257, 0.9053, 0.8713], ["O", 0.0875, 0.3674, 0.7321], ["Nb", 0.4182, 0.4268, 0.6469], ["Nb", 0.7209, 0.6381, 0.2741], ["O", 0.7956, 0.8673, 0.2607], ["Nb", 0.6676, 0.9598, 0.8098], ["O", 0.246, 0.4815, 0.9052], ["O", 0.296, 0.7908, 0.4416], ["Nb", 0.3163, 0.7882, 0.749], ["O", 0.7031, 0.1417, 0.5836], ["O", 0.4881, 0.922, 0.7787], ["Nb", 0.4747, 0.7505, 0.6558], ["O", 0.6381, 0.9229, 0.6577], ["Ba", 0.5039, 0.9518, 0.5134], ["O", 0.5276, 0.3434, 0.6417], ["Ba", 0.5269, 0.2053, 0.289], ["Ba", 0.4573, 0.5021, 0.3653], ["Ba", 0.0066, 0.3364, 0.5468], ["O", 0.1158, 0.6355, 0.6213], ["Nb", 0.7943, 0.1244, 0.6482], ["Nb", 0.4044, 0.345, 0.5121], ["Nb", 0.7459, 0.4522, 0.5231], ["O", 0.6967, 0.091, 0.4352], ["O", 0.5684, 0.6758, 0.2925], ["O", 0.9623, 0.1573, 0.4778], ["O", 0.1906, 0.8297, 0.7817], ["O", 0.2444, 0.2468, 0.6584], ["O", 0.0747, 0.9889, 0.3508], ["O", 0.9986, 0.6851, 0.4141], ["O", 0.215, 0.6201, 0.8023], ["O", 0.3308, 0.9999, 0.3453], ["O", 0.1781, 0.2051, 0.4082], ["O", 0.0837, 0.0243, 0.7429], ["O", 0.0016, 0.6127, 0.857], ["O", 0.3316, 0.4146, 0.7977], ["O", 0.7624, 0.4018, 0.5865], ["O", 0.4152, 0.0383, 0.5994], ["O", 0.9083, 0.0808, 0.6137], ["O", 0.2098, 0.8134, 0.5371], ["Ba", 0.5834, 0.2714, 0.7609], ["Nb", 0.3003, 0.1185, 0.3938], ["Nb", 0.108, 0.6984, 0.4784], ["O", 0.9489, 0.3387, 0.6442], ["O", 0.9301, 0.5971, 0.2512], ["Nb", 0.5243, 0.5798, 0.7779], ["O", 0.2046, 0.4253, 0.33], ["O", 0.0407, 0.9624, 0.5329], ["O", 0.7974, 0.9557, 0.3574], ["O", 0.3389, 0.8379, 0.6797], ["Nb", 0.0152, 0.6342, 0.7935], ["Nb", 0.6527, 0.8804, 0.3088], ["H", 0.0056, 0.6919, 0.2431], ["H", 0.8778, 0.563, 0.2195], ["H", 0.375, 0.2996, 0.1957], ["H", 0.5266, 0.4216, 0.2072], ["H", 0.5007, 0.7266, 0.8584], ["H", 0.2829, 0.167, 0.8168], ["H", 0.3346, 0.5442, 0.9215], ["H", 0.2831, 0.0282, 0.8095]]}, "definitions": "The barrier for holes is the channel's valence edge less the insulator's, and that for electrons is the insulator's conduction edge less the channel's. By our own rule, the glass's valence edge passes over one filled level for every 20 anions, which in oxides usually puts it 0.2 to 0.7 eV under the highest, and with nitrogen can put it further. Its conduction edge passes over up to as many empty levels that are spread over fewer than ten atoms.", "run_times": ["r²SCAN and HSE06 on the channel in our DFT code, 2 runs (3 to 12 atoms): 22 to 28 s each on 16 vCPUs (AMD EPYC, Intel Xeon).", "melt, quench and vibrations of the glass with PET-MAD, 6 runs (96 atoms): 2,030 to 2,293 s each on 4 vCPUs (AMD EPYC).", "r²SCAN relaxation of the glass in our DFT code, 6 runs (96 atoms): 212 to 888 s each on 16 vCPUs (AMD EPYC, Intel Xeon).", "levels of the glass in our DFT code, once with HSE06 and twice with dielectric-dependent PBE0, 6 runs (96 atoms): 299 to 425 s each on 16 vCPUs (AMD EPYC).", "melt and quench of the film with PET-MAD, 16 runs (124 atoms): 1,020 to 2,087 s each on 4 vCPUs (AMD EPYC, Intel Xeon).", "relaxation of the sheet on the film with PET-MAD and D3, 16 runs (160 atoms): 394 to 878 s each on 4 vCPUs (AMD EPYC).", "r²SCAN+rVV10 relaxation of the stack in our DFT code, 16 runs (160 atoms): 66 to 257 s each on 16 vCPUs (AMD EPYC, Intel Xeon)."]}